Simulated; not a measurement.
{"formula": "C14H14BrNO5", "space_group": "P2_1", "property": "point defect", "of": {"defect": "F on O's site", "site": ["O", "2a", 0.4641, 0.913, 0.177]}, "method": {"name": "r²SCAN+rVV10 supercell at one k-point, searched from several starting structures in PBEsol, corrected for its size, and set against HSE06's band edges", "program": "VASP 6.6.1, with our DFT code for the band edges and the permittivity, and pydefect 0.10.1 for the correction"}, "caution": "Some of these results are doubtful; see the notes after them.", "values": {"host_band_gap_eV": 2.93, "stable_charges": [1, 0, -1], "transition_levels": [{"charges": "+1/0", "above_valence_band_eV": 0.46, "below_conduction_band_eV": 2.47}, {"charges": "0/-1", "above_valence_band_eV": 2.53, "below_conduction_band_eV": 0.39}], "formation_energy_with_fermi_level_at_valence_band_top_eV": {"+1": 0.42, "0": 0.88, "-1": 3.41}, "formation_energy_with_fermi_level_in_mid_gap_eV": 0.88, "growth_for_these_energies": {"chemical_potentials_from_elements_at_0_K_eV": {"F": -3.29, "O": -2.46}, "in_equilibrium_with": ["the phases into which the crystal would decompose, in its place", "Br₂ gas at 1000 K and 1 bar", "N₂ gas at 1000 K and 1 bar", "solid H₂O from the Materials Project", "solid NH₄Br from the Materials Project", "solid NH₄HF₂ from the Materials Project"]}, "unpaired_electrons": {"+1": 0, "0": 1, "-1": 0}, "capture_of_a_carrier": {"charge_before": 1, "captures": "electron", "zero_phonon_line_eV": 2.47, "relaxation_energy_eV": 0.66, "mean_phonon_energy_meV": 133, "huang_rhys_factor": null, "classical_barrier_to_nonradiative_capture_eV": 1.24, "emission_peak_if_radiative_eV": 1.81, "emission_width_at_300_K_eV": 0.7}}, "structure": {"cell": {"a": 9.898, "b": 6.979, "c": 11.004, "beta": 116.38}, "sites": [["C", "2a", 0.0278, 0.0076, 0.2161], ["C", "2a", 0.0193, 0.5814, 0.5938], ["C", "2a", 0.0477, 0.5, 0.0549], ["C", "2a", 0.1031, 0.9866, 0.0381], ["C", "2a", 0.1238, 0.5135, 0.8762], ["C", "2a", 0.1411, 0.9925, 0.1754], ["C", "2a", 0.1611, 0.513, 0.0141], ["C", "2a", 0.1722, 0.6537, 0.6938], ["C", "2a", 0.2383, 0.5276, 0.8217], ["C", "2a", 0.2776, 0.3315, 0.7823], ["C", "2a", 0.2804, 0.6722, 0.6302], ["C", "2a", 0.326, 0.4769, 0.5997], ["C", "2a", 0.3957, 0.3448, 0.7239], ["C", "2a", 0.4278, 0.1506, 0.6805], ["H", "2a", 0.1506, 0.7959, 0.7241], ["H", "2a", 0.1904, 0.9706, 0.0053], ["H", "2a", 0.1776, 0.2586, 0.7071], ["H", "2a", 0.2286, 0.7579, 0.5379], ["H", "2a", 0.2581, 0.9839, 0.2498], ["H", "2a", 0.2276, 0.4038, 0.5221], ["H", "2a", 0.278, 0.5251, 0.0879], ["H", "2a", 0.3403, 0.596, 0.8974], ["H", "2a", 0.3243, 0.0851, 0.6056], ["H", "2a", 0.3797, 0.7506, 0.7015], ["H", "2a", 0.4086, 0.4915, 0.5594], ["H", "2a", 0.4733, 0.0349, 0.1388], ["H", "2a", 0.48, 0.054, 0.7668], ["H", "2a", 0.5063, 0.1707, 0.6364], ["O", "2a", 0.0289, 0.0838, 0.5281], ["O", "2a", 0.0733, 0.0118, 0.3549], ["O", "2a", 0.3116, 0.0267, 0.8759], ["O", "2a", 0.4143, 0.2624, 0.0141], ["O", "2a", 0.4641, 0.913, 0.177], ["N", "2a", 0.3374, 0.1973, 0.8999], ["Br", "2a", 0.0993, 0.5059, 0.2432]], "relaxed_in": "r²SCAN+rVV10", "starting_structure": "a measured one from the Crystallography Open Database"}, "ground_state": {"method": "r²SCAN+rVV10", "program": "our DFT code", "energy_above_hull_meV_per_atom": 320, "magnetic_order": "none"}, "notes_on_the_results": {"notes": ["Charges from +1 to −1 were calculated, in a supercell of 140 atoms whose images lie 11.1 Å apart. There, at one mean-value k-point, away from Γ, VASP relaxed 13 defect structures with PBEsol, and then, with r²SCAN+rVV10, the best at each charge that the defect held. A relaxation stops, often at its first step in the second functional, once it is predicted to gain under 4 meV more in the first or 8 meV in the second, and that gain is counted. One that runs out of steps may have up to 50 meV left. The size correction (after Kumagai and Oba) uses a static permittivity of 2.8 to 3.6 by axis. Of three sites it is on the one that is lowest at a charge of +1, by 0.71 and 1.11 eV in PBEsol. Its other charges were started only there, and on another site its levels may differ. Of the five sites that O has, only three were calculated.", "Aligned by the mean electrostatic potential, HSE06's valence-band top lies 0.37 eV below r²SCAN+rVV10's, and its conduction-band bottom 0.57 eV above r²SCAN+rVV10's, whose gap is 1.98 eV with the supercell's settings. Unless it is said below, a deep level stays put while those edges move, so its depth changes by that edge's shift.", "At a charge of +1, it has 1 C at 1.49 Å and 1 H at 1.55 Å, where O had 1 H at 0.97 Å and 1 C at 1.41 Å, and lies 0.4 Å off the site, and one H atom has moved 0.9 Å away from the defect's site. At a charge of 0, with one unpaired electron and 84% of the atoms' spin on one N and one O, it has 1 C at 1.45 Å and 1 H at 1.76 Å, where O had 1 H at 0.97 Å and 1 C at 1.41 Å, and lies 0.3 Å off the site, and one H atom has moved 0.9 Å away from the defect's site. At a charge of −1, it has 4 H at 1.84 to 2.04 Å, where O had 1 H at 0.97 Å, and lies 1.7 Å off the site, and one H atom has moved 1.2 Å off its site.", "By these energies the crystal can't form from Br₂, H₂, N₂ and O₂ at 1000 K and 1 bar (−1.08 eV for Br, −0.71 eV for H, −1.03 eV for N and −1.10 eV for O), so, of the growths that its competing phases allow, the one that needs the least of those gases is taken, whether or not it is the best. These energies put the crystal 320 meV per atom above its competing phases of other formulas, so it is taken as level with them, which narrows the chemical potentials' range or fixes them.", "At a charge of +1 the defect can capture an electron from the conduction-band bottom, which frees 2.47 eV. The atoms then move, by 3.1 amu^½ Å in mass-weighted distance, and give 0.66 eV to phonons, so the emission peaks at 1.81 eV. Of that relaxation, 0.07 eV is the correction for the cell's size, mostly for the ions' polarisation beyond it. The motion and its forces are only those within the cell. By the forces that set off that motion, the phonons' mean energy is 133 meV, and so the Huang–Rhys factor is 5.0. That makes the band 0.70 eV wide at half its height in the cold, and 0.70 eV at 300 K. The two states' parabolas cross 1.2 eV up, which is the classical barrier to capture without light. Any error in HSE06's gap passes into these energies. Stiff modes rule the phonons' mean energy, and far softer ones the atoms' motion, so that Huang–Rhys factor can't be trusted. The electron is taken from its band's edge, though by this method it first traps itself in this crystal, by 0.59 eV, which would lower the zero-phonon line by as much. In our tests in GaN, this method's emission peaks were 0.15 to 0.9 eV too low.", "No growth is in equilibrium with so unstable a crystal. Its own atoms' chemical potentials are on average 0.32 eV higher than those that are used, and one element's may be many times that, which would shift the formation energies, but not the levels. The supercell's shape and volume were held, and the strain around this F reaches its images, so the formation energies may be too high or too low.", "The level (0/−1) lies inside r²SCAN's own conduction band, and would leave the gap if it moved with that edge to HSE06's. By this method, the last electron at a charge of −1 is bound hardly more deeply, if at all, than one that traps itself in the perfect crystal, which gains 0.59 eV with its self-interaction avoided. So it may belong or pass to the host, and that charge may not be stable. Only the nearest neighbours are listed, so longer bonds may be left out. HSE06 often makes so wide a gap too narrow, by a few tenths of an eV or, in the widest, by over 2 eV, so levels may lie further from one edge or both than is given, and one just inside the true gap may be missed. The edges' error also passes into the formation energies of charged states, and of those with a shallow or localised carrier.", "The remaining notes are on the crystal's structure and ground state.", "In our tests on crystals of molecules, so narrow a gap in r²SCAN+rVV10 was typically 25 to 40% narrower than HSE06's, which may itself be too narrow."], "on_the_method": {"known_error": "Twenty donors' levels were 0.15 eV from measured ones on average, but the seven deeper than 0.1 eV were 0.4 off and the worst 1.4; formation energies were 0.5 eV off for Schottky and Frenkel pairs, nearly all in halides, and a like calculation of neutral oxygen vacancies was 0.8 eV off."}}, "run_times": {"this_property": ["Our DFT code, r²SCAN single point, 2 runs (70 atoms): 9 s (18 k-points) and 46 s (60 k-points) on 16 vCPUs.", "Our DFT code, r²SCAN single point with band energies, 3 runs (70 atoms): from 22 s (45 k-points, bands at 4 k-points) to 40 s (18 k-points, bands at 23 k-points) on 16 vCPUs, summing to 92 s.", "Our DFT code, HSE06 single point with band energies (70 atoms, 18 k-points, bands at 2 k-points): 4.7 min on 32 vCPUs (Intel Xeon).", "Our DFT code, r²SCAN DFPT Γ-point phonons, permittivity and Born charges with their ground state (70 atoms, 24 k-points, further k-points of its own for the field's response): 4.3 min on 16 vCPUs (AMD EPYC).", "pydefect, finite-size charge corrections, 13 runs: 2 to 3 s each on 4 vCPUs, summing to 29 s.", "Its runs, timed or not, include those on the perfect crystal, and any on an element, but not those behind its hull of competing phases."]}}